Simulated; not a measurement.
{"formula": "Ca4Al3Ge", "space_group": "Pmm2", "property": "relaxed structure and formation energy", "method": {"name": "r²SCAN", "program": "dft", "known_error": "On alloys and other crystals with few anions or none in our tests, it missed measured formation enthalpies by 0.05 eV per atom and volumes by 1.5% on average. Its competing phases and elements may have used any of our builds. Put on one zero, their energies agreed within 0.13 meV per atom in nine of ten, but about one magnetic run in fifty ended in another state."}, "notes": ["A learned potential took the relaxation's first steps, and DFT finished it. No distortion of lower symmetry was looked for, except any that an order of spins or orbitals brings, so the crystal may be unstable against one.", "The hull is built from a list of measured and predicted phases of these elements, in the same method. Most of those were relaxed by a learned potential and then loosely by DFT, which in a few left the potential's cell as it was.", "The states at the Fermi level are averaged over about 0.1 eV.", "A label such as Ca1 counts that element's sites, in the structure's order.", "The formation energy is relative to fcc Ca, fcc Al and diamond Ge.", "Our list of phases has no other structure of this formula, so none was compared."], "structure": {"cell": {"a": 4.306, "b": 4.489, "c": 11.353}, "sites": [["Ca", "1a", 0, 0, 0], ["Ca", "1b", 0, 0.5, 0.4967], ["Ca", "1c", 0.5, 0, 0.2776], ["Ca", "1d", 0.5, 0.5, 0.7889], ["Al", "1a", 0, 0, 0.7065], ["Al", "1b", 0, 0.5, 0.2019], ["Al", "1c", 0.5, 0, 0.577], ["Ge", "1d", 0.5, 0.5, 0.07]], "relaxed_in": "r²SCAN", "before_relaxation": {"source": "a guess, made by putting other elements into a known structure and scaling its cell", "space_group": "Pmm2", "cell": {"a": 4.24, "b": 4.548, "c": 11.401}, "sites": [["Ca", "1a", 0, 0, 0], ["Ca", "1b", 0, 0.5, 0.4968], ["Ca", "1c", 0.5, 0, 0.2785], ["Ca", "1d", 0.5, 0.5, 0.7848], ["Al", "1a", 0, 0, 0.7106], ["Al", "1b", 0, 0.5, 0.2085], ["Al", "1c", 0.5, 0, 0.569], ["Ge", "1d", 0.5, 0.5, 0.068]]}}, "values": {"formation_energy_eV_per_atom": -0.4, "energy_above_hull_meV_per_atom": 80, "cohesive_energy_eV_per_atom": 3.27, "band_gap_eV": 0.0, "states_at_fermi_level_per_eV_per_atom": 0.57, "unenhanced_sommerfeld_coefficient_mJ_per_K2_per_mol_of_atoms": 1.36, "density_g_per_cm3": 2.37, "volume_Å3_per_atom": 27.43, "magnetic_order": "none", "dimensions_of_bonding": 3, "is_polar": true, "nearest_neighbours_Å": {"Al–Al": 2.61, "Al–Ge": 2.62, "Ca–Ge": 3.19, "Ca–Al": 3.21}, "neighbours": {"Ca1": "3 Al (2 at 3.21 and 1 at 3.33 Å), 4 Ge at 3.21 Å and 6 Ca (2 at 3.82 and 4 at 3.93 Å)", "Ca2": "7 Al (4 at 3.24, 2 at 3.27 and 1 at 3.35 Å) and 6 Ca (2 at 3.95 and 4 at 3.98 Å)", "Ca3": "5 Al (4 at 3.23 and 1 at 3.40 Å), 2 Ge at 3.26 Å and 6 Ca (2 at 3.82 and 4 at 3.98 Å)", "Ca4": "1 Ge at 3.19 Å, 6 Al (4 at 3.25 and 2 at 3.29 Å) and 6 Ca (4 at 3.93 and 2 at 3.95 Å)", "Al1 and Al3": "2 Al at 2.61 Å (111° apart) and 7 Ca at 3.24 to 3.40 Å", "Al2": "2 Ge at 2.62 Å (110° apart) and 7 Ca (2 at 3.21, 4 at 3.23 and 1 at 3.35 Å)", "Ge": "2 Al at 2.62 Å (110° apart) and 7 Ca (1 at 3.19, 4 at 3.21 and 2 at 3.26 Å)"}, "lowest_mixture_of_other_formulas": [{"formula": "Ca4Al5", "space_group": "P6_3/mmc", "share_of_atoms": 0.375, "formation_energy_eV_per_atom": -0.315, "structure_is_by_analogy": true}, {"formula": "Ca2Ge", "space_group": "Pnma", "share_of_atoms": 0.375, "formation_energy_eV_per_atom": -0.723, "structure_is_from": "the Materials Project"}, {"formula": "CaAl2", "space_group": "Fd-3m", "share_of_atoms": 0.25, "formation_energy_eV_per_atom": -0.363, "structure_is_from": "the Materials Project"}], "energy_above_that_mixture_meV_per_atom": 80}, "notes_on_the_results": {"notes": ["No moments survive from a start with parallel spins."]}, "run_times": {"relaxation_and_ground_state": ["The learned potential PET-MAD, first guess at the structure, which DFT may not use (8 atoms): 12 s on 4 vCPUs (AMD EPYC).", "r²SCAN single point, 4 runs (8 atoms): from 12 s (168 k-points, light settings) to 25 s (384 k-points) on 4 vCPUs (AMD EPYC), summing to 77 s.", "r²SCAN relaxation (8 atoms, 196 k-points, 7 steps): 15 s on 16 vCPUs (AMD EPYC).", "r²SCAN single point with band energies (8 atoms, 210 k-points, bands at 207 k-points): 10 s on 16 vCPUs (AMD EPYC).", "Together these used 13 vCPU-minutes."]}}